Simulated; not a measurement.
{"formula": "BaRh2GaSn", "space_group": "I4mm", "property": "Mössbauer parameters", "of": {"nucleus": "119Sn"}, "method": {"name": "r²SCAN", "program": "dft", "known_error": "In our tests its isomer shifts missed 27 measured ones by 0.12 mm/s on average, and its splittings were typically a quarter off, and too large for tin(II)."}, "notes": ["The parameters are for atoms at rest. Velocities are for the γ ray of 23.87 keV. The splitting has the sign of eQVzz, for the excited level's tabulated quadrupole moment Q of −132 mb (Stone, IAEA, INDC(NDS)-0833, 2021).", "The isomer shift is against CaSnO₃ or SnO₂, from the density at the nucleus by a straight line that is fitted to the measured shifts of 27 sites. How well it ranks similar crystals hasn't been tested.", "Spin–orbit coupling is left out, which can move the gradients at and beside Sn. In our tests it moved some heavy elements' by next to nothing, and Bi's in Bi₂Se₃ by over half."], "structure": {"cell": {"a": 4.439, "c": 11.519}, "sites": [["Ba", "2a", 0, 0, 0], ["Rh", "4b", 0, 0.5, 0.2362], ["Ga", "2a", 0, 0, 0.643], ["Sn", "2a", 0, 0, 0.353]], "relaxed_in": "r²SCAN", "starting_structure": "a calculated one from the Open Quantum Materials Database"}, "values": {"sites": {"Sn": {"isomer_shift_mm_per_s": 1.89, "quadrupole_splitting_mm_per_s": -0.25, "Vzz_1e21_V_per_m2": 2.97, "asymmetry": 0, "Vzz_axis": "along c"}}}, "ground_state": {"method": "r²SCAN", "program": "dft", "energy_above_hull_meV_per_atom": 21, "magnetic_order": "none"}, "notes_on_the_results": {"notes": ["By Löwdin's projections, Sn's valence shell holds 1.35 s and 2.64 p electrons, of which the p orbital along the axis of Vzz holds 0.89 electrons, and the two across it 0.87 each on average. These counts move charge from anions to cations, so they compare only between sites with like neighbours, and to about 0.03 electron. In our tests an imbalance of under 0.2 electron followed the gradient poorly. In a few test crystals an s electron was worth about +3.6 mm/s of shift, and a p electron −0.4."]}, "run_times": {"this_property": ["r²SCAN single point with electric field gradients (5 atoms, 4,000 k-points): 22 s on 16 vCPUs (AMD EPYC).", "r²SCAN single point with electric field gradients (5 atoms, 1,600 k-points): 31 s on 4 vCPUs (AMD EPYC).", "r²SCAN single point (5 atoms, 864 k-points): 30 s on 4 vCPUs (AMD EPYC).", "Together these used 9.9 vCPU-minutes."]}}